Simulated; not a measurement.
{"formula": "Ba5Au2In", "space_group": "I4/mcm", "property": "orbital make-up of the electronic states", "method": {"name": "r²SCAN, with Löwdin's projections of the states", "program": "our DFT code", "known_error": "In our tests on 61 crystals, our DFT code and VASP agreed within 0.05 eV on a centre and 1 point on a share nine times in ten, but another choice of orbitals often changes a share by 10 to 60% of itself, and typically moves a centre by 0.1 eV, or by 0.3 for an early metal's d and 0.7 for a metal's p."}, "notes": ["Our DFT code projects the states on free atoms' orbitals, made orthogonal by Löwdin's method, and our own script averages over energy, so counts and shares are approximate.", "A shell's centre is the mean energy of the middle 80% of its filled states, over all its element's atoms, and its marks are the means around their 10% and 90% points. Its count includes its share of the bonds, so a formally empty shell has one too.", "Energies are from the Fermi level, and states are counted down to −12 eV, or −17 for Ba 5p, In 5s and In 5p. A shell may have gaps between its marks, so its centre is a mean and needn't be a level. Weight in a distant band can pull a mark far out, and the centre too.", "Densities of states are of both spins, and are converged to about 5%, except beside narrow peaks and in dips. Those at the Fermi level are averaged over about 0.1 eV, so beside a steep edge they take in its tail.", "The rest of the states lies in shells that aren't named, such as most elements' outer s, or in no orbital, as between the atoms. Most metals' empty p shells aren't projected on, so their neighbours' counts and shares take in part of that weight.", "The empty d shell of Ba is projected on for the shares, and not for the counts.", "The d shell of Ba is wide enough to take in part of the neighbours' states, so its weight at the Fermi level can be too high.", "These states are calculated without spin–orbit coupling, which would split Au 5d, Ba 5p and In 5p."], "caution": "The crystal's structure or ground state is in some doubt; see the notes after the results.", "structure": {"cell": {"a": 8.989, "c": 16.004}, "sites": [["Ba", "4c", 0, 0, 0], ["Ba", "16l", 0.1694, 0.6694, 0.1386], ["Au", "8h", 0.3776, 0.8776, 0], ["In", "4a", 0, 0, 0.25]], "relaxed_in": "r²SCAN", "starting_structure": "a calculated one from the Alexandria database"}, "values": {"filled_shells": {"Ba 5p": {"electrons_per_atom": 6.0, "centre_eV": -14.5, "lower_mark_eV": -14.9, "upper_mark_eV": -14.2}, "Au 5d": {"electrons_per_atom": 9.8, "centre_eV": -4.69, "lower_mark_eV": -5.1, "upper_mark_eV": -4.4}, "In 5s": {"electrons_per_atom": 1.7, "centre_eV": -4.94, "lower_mark_eV": -5.2, "upper_mark_eV": -3.7}, "In 5p": {"electrons_per_atom": 3.4, "centre_eV": -0.82, "lower_mark_eV": -2.6, "upper_mark_eV": -0.2}}, "states_at_the_fermi_level_per_eV_per_atom": 0.87, "mean_states_per_eV_per_atom_in_ranges_from_the_fermi_level": {"−1.5 to 0 eV": 0.69, "−0.3 to 0 eV": 0.76, "0 to 0.3 eV": 1.22, "0 to 1.5 eV": 1.33}, "shares_at_the_fermi_level_percent": {"Ba 5d": 65, "In 5p": 18, "Au 5d": 1, "the rest": 16}, "states_at_the_fermi_level_per_eV_per_atom_of_its_element": {"Ba 5d": 0.91, "Au 5d": 0.039, "In 5s": 0.025, "In 5p": 1.23}}, "ground_state": {"method": "r²SCAN", "program": "our DFT code", "energy_above_hull_meV_per_atom": 1, "magnetic_order": "ferromagnetic", "kind_of_order_is_decided_in_this_method": false}, "notes_on_the_results": {"notes": ["Within 1.5 eV of the Fermi level the density of states, per eV and atom and averaged over about 0.1 eV, is highest (1.79) at +1.25 eV. Within 1.5 eV of the Fermi level it is lowest (0.48) at −1.25 eV.", "The remaining notes are on the crystal's structure and ground state.", "The magnetic order is undecided, since no order with opposed spins was tried. DFT often gives a metal weak moments that the real one lacks, so this one's may not be real."]}, "run_times": {"this_property": ["Our DFT code, r²SCAN single point with density of states, 2 runs (16 atoms, 5×5×5 k-mesh, 9×9×9 k-mesh for the density of states, spin-polarised): 91 s to 3.0 min each on 16 vCPUs.", "Of these, the runs added for the analysis of the shells (methods run: r²SCAN) used 47 vCPU-minutes.", "Of these, the runs added for the analysis of the Fermi level (methods run: r²SCAN) used 24 vCPU-minutes.", "A calculation may also rest on runs that weren't added for it."]}}